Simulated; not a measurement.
{"subject": "Segregation of W in place of Si to the (113) twin boundary of TiSi2 (C54)", "series": ["Guests in place of Si at the (113) twin boundary of TiSi2 (C54), in which the guest changes", "W in place of Si at the grain boundaries of TiSi2 (C54), in which the boundary changes"], "method": "Plane-wave PAW r²SCAN, at a cutoff of 360 eV, with no spin–orbit coupling, zero-point energy or entropy. The periodic cell has 144 sites and one guest for every 0.72 nm² of the boundary, 8.3 Å from its images. Its size is fixed, and its second boundary, whose atoms are held, is 14.3 Å away. The learned potential PET-MAD proposed forms at the boundary from 69 starts. r²SCAN relaxed 7 of those forms, mostly the likeliest to be lowest. The perfect crystal, in a cell of 96 sites, was searched likewise. Throughout, the perfect crystal included, the guest replaces one Si atom. It may prefer another sort of site, which isn't compared here. A guest beside a vacancy wasn't tried, and a large one may lie lower there. Relaxations ran to 0.015 eV/Å, looser than the program's default, on 5 k-points with a Gaussian smearing of 0.25 eV. Each energy is a single point on 28 k-points, at a smearing of 0.15 eV, with a search for lower electronic states, extrapolated to no smearing. In those the program solves a few k-points and interpolates to the rest, which isn't its default, and the search's trials take a coarser mesh. The other cells' meshes are about as dense. The other methods are such single points on r²SCAN's lowest structures, scaled to their own volume of TiSi2: PBEsol (330 eV, lengths × 0.996) and RPBE (330 eV, lengths × 1.0114). Neighbours are an element's atoms up to 1.25 times as far as its nearest. A segregation energy is a form's energy less that of the guest's lowest form in the perfect crystal, so a negative one means that the boundary binds it. Whether the guest would dissolve or precipitate isn't tested.", "known_errors": "In our tests on 6 cases in conducting compounds, twice the area moved the lowest segregation energy by 0.03 eV on average (3% of the mean size, and at most 0.05 eV), and the change in the work of separation by 0.02 eV on average (2% of the mean size, and at most 0.03 eV). Harder searches on other potentials found a form over 0.05 eV lower, in the bulk or at the boundary, in 1 of 20 random cases, and on the faces in 1 of 20. The wider cells were of NiAl, RuAl and TiN, the searches were in those, ZrN and TaN, and neither had a silicide or an antisite.", "lab_check": "Too few measurements could be compared to pass or fail our segregation energies in conducting compounds. Against the only one, a loosely measured free energy in NiAl, r²SCAN bound the guest too strongly, by 438% of the measured size.", "clean_boundary": {"method": "r²SCAN", "crystal": "C54", "disorientation_deg": 68.98, "energy_J_m2": 1.369, "excess_volume_A": 0.21, "work_of_separation_J_m2": 2.84, "roomiest_hole_radius_A": 2.13, "roomiest_hole_radius_in_the_bulk_A": 1.74, "repeat_in_coincidence_cells": 1, "found_by": "A search of 7,218 trials on interatomic potentials, ranked by the learned PET-MAD, varied the grains' slide, the boundary's number of atoms and its repeat, at the crystal's composition. r²SCAN relaxed the lowest candidates, and this is the lowest of those that ended soundly, or the simplest that ties with it. Another form lies within 3% of its energy."}, "in_the_perfect_crystal": [{"form": "in place of Si", "r²SCAN": {"site_without_the_guest": {"neighbours": "5 Si at a mean 2.66 Å and 5 Ti at a mean 2.67 Å", "Voronoi_volume_A3": 13.9}, "guest_to_neighbours_A": {"Ti": [2.58, 2.58, 2.64, 2.84, 2.85], "Si": [2.6, 2.61, 2.67, 2.67, 2.77, 2.99, 3.0]}, "guest_Voronoi_volume_A3": 14.1, "largest_move_of_the_host_A": 0.12, "guest_Bader_charge_e": -0.29}}], "at_the_boundary": [{"form": "in place of Si, 0.7 Å from the plane (the roomiest site)", "such_places_per_nm2": 2.79, "r²SCAN": {"site_without_the_guest": {"neighbours": "7 Si at a mean 2.86 Å and 5 Ti at a mean 2.83 Å", "Voronoi_volume_A3": 15.9}, "guest_off_that_site_A": 0.74, "guest_to_neighbours_A": {"Si": [2.62, 2.63, 2.65, 2.65, 2.67, 2.75, 2.81, 3.18], "Ti": [2.66, 2.83, 2.83, 3.07, 3.14]}, "guest_Voronoi_volume_A3": 15.1, "largest_move_of_the_host_A": 0.34, "guest_Bader_charge_e": -0.01, "segregation_energy_eV": -1.81}}, {"form": "in place of Si, 0.5 Å from the plane", "such_places_per_nm2": 2.79, "r²SCAN": {"site_without_the_guest": {"neighbours": "4 Ti at a mean 2.56 Å and 6 Si at a mean 2.77 Å", "Voronoi_volume_A3": 14.4}, "guest_to_neighbours_A": {"Si": [2.54, 2.59, 2.6, 2.65, 2.74, 2.86, 2.97], "Ti": [2.56, 2.59, 2.67, 2.92]}, "guest_Voronoi_volume_A3": 14.4, "largest_move_of_the_host_A": 0.31, "guest_Bader_charge_e": -0.25, "segregation_energy_eV": -1.24}}, {"form": "in place of Si, 0.6 Å from the plane", "such_places_per_nm2": 2.79, "r²SCAN": {"site_without_the_guest": {"neighbours": "5 Si at a mean 2.52 Å and 4 Ti at a mean 2.71 Å", "Voronoi_volume_A3": 13.6}, "guest_off_that_site_A": 0.53, "guest_to_neighbours_A": {"Si": [2.43, 2.48, 2.62, 2.65, 2.65, 2.69, 2.82], "Ti": [2.57, 2.63, 3.17, 3.17]}, "guest_Voronoi_volume_A3": 14.0, "largest_move_of_the_host_A": 0.65, "guest_Bader_charge_e": -0.25, "segregation_energy_eV": -1.08}}, {"form": "in place of Si, 2.1 Å from the plane", "such_places_per_nm2": 2.79, "r²SCAN": {"site_without_the_guest": {"neighbours": "7 Si at a mean 2.74 Å and 5 Ti at a mean 2.70 Å", "Voronoi_volume_A3": 13.8}, "guest_off_that_site_A": 0.55, "guest_to_neighbours_A": {"Si": [2.51, 2.65, 2.68, 2.71, 2.71, 2.77, 2.89], "Ti": [2.61, 2.62, 2.98, 2.99, 3.0]}, "guest_Voronoi_volume_A3": 14.7, "largest_move_of_the_host_A": 0.63, "guest_Bader_charge_e": -0.18, "segregation_energy_eV": -0.56}}, {"form": "off its site, 0.8 Å from the plane, with one Si site left empty 1.6 Å away", "such_places_per_nm2": 2.79, "r²SCAN": {"site_without_the_guest": {"neighbours": "5 Ti at a mean 2.66 Å and 6 Si at a mean 2.82 Å", "Voronoi_volume_A3": 14.6}, "guest_off_that_site_A": 1.63, "guest_to_neighbours_A": {"Si": [2.41, 2.45, 2.5, 2.58, 2.6, 2.66, 2.99], "Ti": [2.59, 2.9, 2.94, 3.2]}, "guest_Voronoi_volume_A3": 14.4, "largest_move_of_the_host_A": 1.06, "guest_Bader_charge_e": -0.24, "segregation_energy_eV": -0.49}}, {"form": "in place of Si, 0.8 Å from the plane", "such_places_per_nm2": 2.79, "r²SCAN": {"site_without_the_guest": {"neighbours": "5 Si at a mean 2.54 Å and 4 Ti at a mean 2.68 Å", "Voronoi_volume_A3": 13.6}, "guest_off_that_site_A": 1.02, "guest_to_neighbours_A": {"Si": [2.45, 2.52, 2.53, 2.62, 2.91, 2.91], "Ti": [2.65, 2.77, 3.29]}, "guest_Voronoi_volume_A3": 16.0, "largest_move_of_the_host_A": 1.06, "guest_Bader_charge_e": -0.11, "segregation_energy_eV": -0.37}}, {"form": "in place of Si, 0.8 Å from the plane (the tightest site)", "such_places_per_nm2": 2.79, "r²SCAN": {"site_without_the_guest": {"neighbours": "5 Si at a mean 2.67 Å and 5 Ti at a mean 2.57 Å", "Voronoi_volume_A3": 13.5}, "guest_to_neighbours_A": {"Si": [2.5, 2.56, 2.56, 2.74, 2.87], "Ti": [2.57, 2.62, 2.62, 2.65, 2.74]}, "guest_Voronoi_volume_A3": 14.1, "largest_move_of_the_host_A": 0.19, "guest_Bader_charge_e": -0.71, "segregation_energy_eV": -0.35}}], "lowest_form": {"segregation_energy_eV": {"r²SCAN": -1.81, "PBEsol": -1.77, "RPBE": -1.65}, "agreement": "The methods agree on the sign. In r²SCAN, PBEsol and RPBE the boundary binds the guest. They span 0.16 eV, or 9% of the largest."}, "cohesion": {"method": "The cell is parted at a weak cut, though not the weakest, by 13 Å of vacuum, with a dipole correction, and relaxed. The change in the work of separation is the guest's energy on the faces less that in its lowest form at the boundary (Rice and Wang's measure), so a positive one strengthens it and a negative one embrittles it. This is ideal brittle parting, with no plasticity, and it matters only as far as the guest gathers there. r²SCAN relaxed 4 of the potential's forms on the faces.", "lab_check": "Too few measurements could be compared to pass or fail our changes to cohesion in conducting compounds. r²SCAN had the right sign for 0 of 2 guests that mechanical tests find to strengthen NiAl's boundaries, or for 2 of 2 with the guest left where the cut finds it. No other compound was checked.", "doubts": ["Some of these results are doubtful; see the notes after them."], "with_the_guest_in_its_lowest_form_on_or_just_under_either_face": {"form": "in place of Si, 0.8 Å beneath the outermost plane of a face that ends in Si, though open to the vacuum", "r²SCAN": {"site_without_the_guest": {"neighbours": "6 Si at a mean 2.68 Å and 4 Ti at a mean 2.72 Å", "Voronoi_volume_A3": 15.5}, "guest_off_that_site_A": 1.21, "guest_to_neighbours_A": {"Si": [2.54, 2.58, 2.6, 2.69, 2.71, 2.76], "Ti": [2.6, 3.25]}, "largest_move_of_the_host_A": 1.34, "guest_Bader_charge_e": 0.14, "change_in_work_function_eV": -0.26, "segregation_energy_eV": -1.76}, "at_this_coverage": {"r²SCAN": {"J_m2": 0.01, "percent_of_the_clean_work": 0.4}}}, "with_the_guest_left_where_that_cut_finds_it": {"form": "in place of Si, 0.5 Å beneath the outermost plane of a face that ends in Si, though open to the vacuum", "r²SCAN": {"site_without_the_guest": {"neighbours": "4 Si at a mean 2.61 Å and 3 Ti at a mean 2.69 Å"}, "guest_off_that_site_A": 0.62, "guest_to_neighbours_A": {"Si": [2.46, 2.51, 2.54, 2.58, 2.91], "Ti": [2.65, 2.7, 2.7]}, "largest_move_of_the_host_A": 1.17, "guest_Bader_charge_e": -0.19, "change_in_work_function_eV": -0.01, "segregation_energy_eV": -0.78}, "change_in_work_of_separation_eV_per_guest": {"r²SCAN": 1.03, "PBEsol": 1.25, "RPBE": 1.01}, "at_this_coverage": {"r²SCAN": {"percent_of_the_clean_work": 8.1}}}, "notes_on_the_results": {"doubts": ["A form that counts on the faces moves three or more of the host's atoms by over 0.6 Å in this narrow cell, so its energy may depend on the coverage. ", "So its faces are metastable, and the value of a guest that disturbs them is unsure by up to about 0.5 eV."]}}, "structure": {"about": "The lowest form at the boundary, relaxed in r²SCAN, in Å, from the guest outwards. The boundary is normal to z.", "cell": [[9.515, 0.0, 0.0], [3.6, 7.522, 0.0], [0.0, 0.0, 28.52]], "atoms": "W 0.00 0.00 0.00; Si -2.23 -0.71 -1.17; Si -0.05 -1.57 2.11; Si 2.00 1.74 0.00; Si 2.30 -0.57 -1.19; Ti -0.01 -1.72 -2.03; Si 1.17 -2.40 0.09; Si -2.16 1.71 -0.02; Si -0.03 0.68 -2.72; Ti -2.44 -0.47 1.35; Ti 2.46 -0.48 1.33; Ti -0.04 2.83 -1.19; Ti -0.04 0.77 3.05; Si -0.01 2.84 1.42; Ti -1.22 -3.28 0.58; Si -2.34 1.76 -2.32; Si 2.48 1.78 -2.29; Si 2.35 1.88 2.35; Si -2.49 1.89 2.34; Si -3.59 -2.45 0.14; Ti 2.34 -0.45 -3.66; Ti -2.47 -0.46 -3.63; Si -2.33 -2.87 -2.50; Si 2.45 -2.82 -2.51; Si 2.37 -0.44 3.85; Si -2.37 -0.45 3.86; Si 2.30 -2.78 2.82; Si -2.44 -2.79 2.81; Si -0.03 -1.55 -4.50; Si 4.73 0.72 0.32; Si -0.08 -1.52 4.61; Ti 1.12 2.48 -4.22; Si -1.25 3.68 -3.37; Si 1.19 2.49 4.46; Ti -1.18 3.63 3.63; Si -1.21 1.31 -4.99; Ti -4.82 -1.58 -1.88; Si -4.78 -1.65 2.11; Si -1.25 1.38 5.19; Si 4.73 0.74 -2.86; Ti 4.72 0.74 3.01; Ti 4.74 2.91 -1.21; Si 4.75 2.94 1.43; Si 1.09 0.26 -5.78; Ti 1.15 0.23 5.97; Si 3.49 3.65 -3.44; Si 2.28 -2.67 -5.15; Ti 3.58 3.66 3.62; Si 3.55 1.34 -5.01; Si -2.48 -2.68 -5.14; Si 3.51 1.37 5.17; Ti 2.32 -2.68 5.37; Ti -2.43 -2.68 5.38; Si -4.78 -1.57 -4.43; Ti -1.27 -0.91 -6.58; Si -4.83 -1.54 4.60; Si -3.67 0.24 -5.78; Ti -6.00 -3.34 0.64; Si -1.21 -0.92 6.76; Ti -3.61 0.22 5.97; Ti -1.24 3.69 -5.95; Si -1.19 3.69 6.17; Si 1.16 2.56 -6.77; Ti 3.49 -0.91 -6.56; Si 1.12 2.59 6.95; Ti 5.89 2.51 -4.25; Si 3.55 -0.93 6.75; Si 1.14 -2.05 -7.33; Si -1.29 1.45 -7.52; Si 5.92 2.48 4.46; Si 1.10 -2.04 7.50; Ti 3.52 3.69 -5.98; Ti -1.23 1.43 7.72; Si 3.56 3.68 6.17; Ti 1.11 0.30 -8.32; Si 3.46 1.44 -7.53; Si -3.62 -2.07 -7.32; Si 1.18 0.27 8.51; Si -3.66 -2.04 7.51; Ti 3.53 1.43 7.71; Si -1.31 -3.16 -8.11; Ti -1.25 -3.18 8.32; Ti -3.65 0.30 -8.32; Si -3.58 0.26 8.51; Si -1.25 -0.84 -9.11; Si 5.92 2.55 -6.78; Si -1.28 -0.82 9.27; Ti -0.07 3.20 -8.90; Si 5.88 2.58 6.95; Si -0.01 3.18 9.13; Si 3.51 -0.85 -9.10; Si 3.48 -0.82 9.27; Si 1.08 -1.95 -9.82; Si 2.33 2.06 -9.68; Si -2.43 2.06 -9.67; Ti 1.15 -2.00 10.04; Si 2.30 2.07 9.84; Si -2.46 2.07 9.84; Si -0.12 0.98 -10.45; Ti 4.69 3.20 -8.90; Si -6.06 -3.16 -8.09; Si -3.68 -1.95 -9.82; Ti -0.05 0.97 10.65; Ti -6.01 -3.18 8.32; Si 4.75 3.17 9.13; Ti -3.61 -2.00 10.04; Ti -1.31 -3.11 -10.65; Si -1.24 -3.20 10.89; Si 4.64 0.97 -10.45; Ti 2.29 -0.21 -11.28; Ti -2.47 -0.21 -11.28; Si 2.30 -0.20 11.43; Ti 4.71 0.97 10.65; Si -2.46 -0.20 11.44; Si -0.08 3.33 -11.44; Si -0.06 -1.34 -11.93; Si -0.21 -1.27 11.94; Si -0.16 3.37 11.79; Si 2.27 2.15 -12.18; Si -2.48 2.15 -12.18; Ti -6.07 -3.11 -10.64; Ti 2.35 2.13 12.38; Ti -2.41 2.13 12.38; Si 4.68 3.33 -11.44; Si -5.99 -3.19 10.89; Si -4.81 -1.34 -11.93; Si -4.97 -1.27 11.94; Ti -0.16 1.02 -12.98; Si 4.60 3.37 11.79; Si -0.06 1.17 13.08; Si 2.26 -2.39 -12.81; Si -2.50 -2.39 -12.81; Ti 2.30 -2.34 13.08; Ti -2.45 -2.34 13.08; Ti 4.60 1.02 -12.98; Si 4.69 1.17 13.08; Ti -0.11 -3.65 -13.62; Si 2.32 -0.14 -13.95; Si -2.44 -0.14 -13.95; Si 0.00 -1.23 14.20; Si 1.08 2.98 -14.14; Ti -4.87 -3.65 -13.62; Si -4.76 -1.23 14.20; Si 5.84 2.98 -14.14"}, "run_times": ["relaxations with the learned potential PET-MAD, which propose the guest's sites, 3 runs (96 to 144 atoms): 259 to 514 s each on 16 vCPUs (AMD EPYC).", "r²SCAN relaxation, 23 runs (96 to 144 atoms): 70 to 766 s each on 8 vCPUs (AMD EPYC, AMD EPYC 9755, Intel Xeon).", "r²SCAN single point, with a search for lower electronic states, in the DFT code, 2 runs (96 atoms): 284 to 375 s each on 8 vCPUs (AMD EPYC, Intel Xeon).", "PBEsol stresses of the perfect crystal, for its lattice, in the DFT code (6 atoms): 76 s on 16 vCPUs (AMD EPYC).", "PBEsol single point, with a search for lower electronic states, in the DFT code, 2 runs (96 atoms): 219 to 220 s each on 8 vCPUs (AMD EPYC).", "RPBE stresses of the perfect crystal, for its lattice, in the DFT code (6 atoms): 59 s on 16 vCPUs (AMD EPYC).", "RPBE single point, with a search for lower electronic states, in the DFT code, 2 runs (96 atoms): 164 to 182 s each on 8 vCPUs (AMD EPYC, Intel Xeon).", "r²SCAN single point, with a search for lower electronic states, in the DFT code (144 atoms): 31 s on one H200.", "r²SCAN single point, with a search for lower electronic states, in the DFT code, 7 runs (144 atoms): 273 to 978 s each on 16 vCPUs (AMD EPYC, AMD EPYC 9755, Intel Xeon).", "PBEsol single point, with a search for lower electronic states, in the DFT code, 4 runs (144 atoms): 19 to 27 s each on one H100.", "PBEsol single point, with a search for lower electronic states, in the DFT code (144 atoms): 20 s on one H200.", "RPBE single point, with a search for lower electronic states, in the DFT code, 3 runs (144 atoms): 19 to 27 s each on one H100.", "RPBE single point, with a search for lower electronic states, in the DFT code, 2 runs (144 atoms): 18 to 22 s each on one H200.", "r²SCAN single point, with a search for lower electronic states, in the DFT code, 3 runs (144 atoms): 56 to 71 s each on one H100."]}